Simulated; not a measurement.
{"formula": "C7H5Br2NO", "space_group": "P2_12_12_1", "property": "spin–orbit splittings at the band edges", "method": {"name": "r²SCAN with spin–orbit coupling", "program": "dft", "known_error": "In our tests on 11 semiconductors with no atom heavier than tellurium, r²SCAN's split-off energies were typically 5% under the measured ones (in Carrier and Wei, arXiv:cond-mat/0403409), while its gaps are usually too narrow, and its spin splittings have had only one test against measurement (Sakano et al., arXiv:1205.3005)."}, "notes": ["The bands, and so the gap, were made self-consistent with spin–orbit coupling, with no atom moved.", "The remaining notes are on the crystal's structure and ground state.", "In a crystal of molecules, the gap in r²SCAN+rVV10 was typically 35 to 45% narrower than by G₀W₀ in our tests."], "structure": {"cell": {"a": 4.229, "b": 13.588, "c": 14.11}, "sites": [["C", "4a", 0.0336, 0.0818, 0.4553], ["C", "4a", 0.093, 0.9507, 0.567], ["C", "4a", 0.0763, 0.5038, 0.8659], ["C", "4a", 0.1389, 0.6356, 0.979], ["C", "4a", 0.1554, 0.9887, 0.4768], ["C", "4a", 0.1823, 0.8832, 0.3403], ["C", "4a", 0.1912, 0.5964, 0.8895], ["H", "4a", 0.069, 0.5694, 0.591], ["H", "4a", 0.1212, 0.4727, 0.7965], ["H", "4a", 0.1771, 0.3623, 0.337], ["H", "4a", 0.1524, 0.1546, 0.7927], ["H", "4a", 0.2318, 0.7072, 0.998], ["O", "4a", 0.1065, 0.3784, 0.1694], ["N", "4a", 0.1724, 0.0658, 0.909], ["Br", "4a", 0.107, 0.1359, 0.3335], ["Br", "4a", 0.2374, 0.823, 0.5976]], "relaxed_in": "r²SCAN+rVV10", "starting_structure": "a measured one from the Crystallography Open Database"}, "values": {"r²SCAN_gap_without_the_coupling_eV": 4.16, "r²SCAN_gap_with_the_coupling_eV": 4.15, "valence_top_at": "Γ", "conduction_bottom_at": "Γ", "valence_spin_splitting_meV": 4, "valence_spin_splitting_coefficient_α_eV_Å": 0.05, "conduction_spin_splitting_meV": 0, "conduction_spin_splitting_coefficient_α_eV_Å": "under 0.05"}, "ground_state": {"method": "r²SCAN+rVV10", "program": "dft", "energy_above_hull_meV_per_atom": 292, "magnetic_order": "none"}, "notes_on_the_results": {"notes": ["Without the coupling, neither edge is a threefold level that lies clear of the other bands, so no split-off energy is given.", "Spins at the valence edge: the band's two branches lie 3.9 meV apart. The edge lies 0.039 Å⁻¹ from Γ, where time reversal makes them meet, and under 1 meV higher than the band there. Near Γ they part by 2αk, with a linear coefficient α of 0.05 eV Å along [0 1 0], under 0.05 along [0 0 1], and next to nothing at right angles to both. The spins keep mostly to one axis, along [0 1 0]. Their component along it makes up 91% of their squared length, with each direction of k weighted by its splitting squared. Rashba's pattern makes up 0% of the spins' squared length, with the same weights.", "Spins at the conduction edge: the band's two branches lie within 1 meV of each other. Near Γ they have no splitting that is linear in k, or one with a coefficient under 0.05 eV Å. The fit gives about 0.013, which is too small to be resolved here."]}, "run_times": {"this_property": ["r²SCAN single point (64 atoms, 12 k-points): 54 s on 4 vCPUs (Intel Xeon).", "r²SCAN single point (64 atoms, 48 k-points): 24 s on 16 vCPUs (Intel Xeon).", "r²SCAN single point with band energies, 2 runs (64 atoms, 12 k-points): 23 s (bands at 7 k-points) and 53 s (bands at 72 k-points) on 16 vCPUs (Intel Xeon).", "r²SCAN+SOC single point with band energies (64 atoms, 12 k-points, with a search for the band edges over many further k-points): 5.5 min on 16 vCPUs (Intel Xeon).", "Together these used 2.0 vCPU-hours."]}}